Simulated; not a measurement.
{"formula": "Rb2ScPuS4", "space_group": "P2/m", "property": "electric field gradients and quadrupole couplings", "method": {"name": "r²SCAN+rVV10", "program": "dft", "known_error": "In our tests on 74 crystals, none a known magnet or with a U, 83 quadrupole couplings lay typically 10% from the measured ones, but small ones can be far off, and in four salts with nearly degenerate d orbitals Fe's Mössbauer splittings were mostly 1.6 to 3 times too large."}, "notes": ["The gradients are for atoms at rest. Vzz is the tensor's principal value of largest size. A coupling is the size of eQVzz/h, for the isotope's tabulated quadrupole moment Q (Stone, IAEA, INDC(NDS)-0833, 2021). A site's number counts its element's sites in the structure's order.", "Spin–orbit coupling is left out, which can move the gradients at and beside Pu. In our tests it moved some heavy elements' by next to nothing, and Bi's in Bi₂Se₃ by over half.", "The gradients are those of the magnetic state, whose order, uneven filling of the orbitals or slight distortion can give a site a gradient or an asymmetry that the structure's symmetry forbids. Where it makes a site's atoms differ, the largest is given. An NQR line leaves out the hyperfine field of that order, which would split it.", "The remaining notes are on the crystal's structure and ground state.", "A partly filled 5f shell has several states in r²SCAN, and a calculation can end in one that is up to 0.1 eV per atom above the lowest, with another gap and another ranking of the magnetic orders.", "r²SCAN puts the filled 5f levels of plutonium too high and the empty ones too low, so the real gap may be much wider than r²SCAN's.", "With spin–orbit coupling a gap in r²SCAN+rVV10 is usually too narrow, so it needn't be nearer the real one than the gap without.", "r²SCAN+rVV10 can choose the wrong magnetic order, or give one to a crystal that really has none."], "caution": "The crystal's structure or ground state is in some doubt; see the notes after the results.", "structure": {"cell": {"a": 6.959, "b": 3.984, "c": 7.9, "beta": 106.76}, "sites": [["Rb", "1a", 0, 0, 0], ["Rb", "1e", 0.5, 0.5, 0], ["Sc", "1f", 0, 0.5, 0.5], ["Pu", "1g", 0.5, 0, 0.5], ["S", "2m", 0.2141, 0, 0.6864], ["S", "2n", 0.2511, 0.5, 0.3077]], "relaxed_in": "r²SCAN+rVV10", "starting_structure": "a calculated one from the Alexandria database"}, "values": {"sites": {"Rb1": {"Vzz_1e21_V_per_m2": -8.29, "asymmetry": 0.14, "isotope": "87Rb", "quadrupole_coupling_size_MHz": 26.8, "highest_NQR_line_MHz": 13.4}, "Rb2": {"Vzz_1e21_V_per_m2": -6.62, "asymmetry": 0.15, "isotope": "87Rb", "quadrupole_coupling_size_MHz": 21.4, "highest_NQR_line_MHz": 10.7}, "Sc": {"Vzz_1e21_V_per_m2": 1.01, "asymmetry": 0.55, "Vzz_axis": "at 85° to its shortest bond (to S)", "isotope": "45Sc", "quadrupole_coupling_size_MHz": 5.39, "highest_NQR_line_MHz": 1.12}, "Pu": {"Vzz_1e21_V_per_m2": null}, "S1": {"Vzz_1e21_V_per_m2": -2.44, "asymmetry": 0.56, "isotope": "33S", "quadrupole_coupling_size_MHz": 4.1, "highest_NQR_line_MHz": 2.15}, "S2": {"Vzz_1e21_V_per_m2": 1.84, "asymmetry": 0.34, "isotope": "33S", "quadrupole_coupling_size_MHz": 3.09, "highest_NQR_line_MHz": 1.57}}}, "ground_state": {"method": "r²SCAN+rVV10", "program": "dft", "energy_above_hull_meV_per_atom": 19, "magnetic_order": "antiferromagnetic"}, "notes_on_the_results": {"notes": ["In 10²¹ V/m², Vzz comes out as +19.7 (asymmetry 0.00) at Pu. That isn't given as a value, since the f shell may be partly filled, and this calculation can't be relied on for which of its orbitals are filled.", "The remaining notes are on the crystal's structure and ground state.", "The ground state's moments on plutonium are the spins alone, without the orbital moments that spin–orbit coupling brings. The real moments on plutonium, and their order, may be quite different, or they may vanish.", "The ground state's band edges weren't searched for again with spin–orbit coupling, so its gap with that may be too wide."]}, "run_times": {"this_property": ["r²SCAN+rVV10 single point with electric field gradients (32 atoms, 50 k-points, spin-polarised): 73 s on 16 vCPUs (Intel Xeon)."]}}